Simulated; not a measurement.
{"what": "The passage of one Na atom through monolayer h-BN with a 21.8° tilt boundary of pentagons and heptagons, with N–N bonds.", "series": ["Metals through monolayer h-BN with a 21.8° tilt boundary of pentagons and heptagons, with N–N bonds (the metal changes)", "Na through openings in monolayer h-BN (the opening changes)"], "method": "Plane-wave PAW DFT in our DFT code, with a smooth cutoff about 510 eV, Gaussian smearing of 0.01 eV, a dipole correction and a search for lower electronic states at each minimum and top. Structures, and every value that names no other method, are from r²SCAN+rVV10 on Γ alone, at its own lattice constant. The values of HSE06+rVV10, rev-vdW-DF2, RPBE are single points at those structures, and not their own minima or saddles. HSE06's rVV10 has our DFT code's own fitted damping. RPBE has no dispersion. The periodic cell is neutral, with one guest, and the sheet free-standing, with no substrate, metal film or field. Energies are static, with no zero-point or thermal terms, and with collinear spin and no spin–orbit coupling.", "search": "The learned potential PET-MAD-S 1.6 proposed the structures: it dropped the atom on up to ten spots of each face (or of one, where they're alike) and put it at 16 random places in the sheet, all within 2.3 Å of the defect's middle, and relaxed 15 ways through, of which 2 had their minima relaxed in DFT. The minima and tops given here were then relaxed in r²SCAN+rVV10, with every atom free and the cell fixed, the tops by a climbing elastic band. The atom was also dropped into the widest channel in r²SCAN+rVV10 itself. The path is the lowest over all those hops, which may be joined through copies by symmetry. Hops that looked far lower than the highest weren't climbed. No path was tried on which the atom stays behind in place of one of the sheet's, so a lower route may exist.", "lab_check": "The barriers are unchecked, as we found no measured one for a metal's passage through a known opening. Against related measurements, mostly on supported sheets or bulk crystals, r²SCAN+rVV10 missed two of our marks. Taking a top under the free atom's energy plus 0.3 eV as passable, it gave 4 of 5 reported outcomes (3 of them inferred with DFT's help), but not the only one that was blocked, Au at bilayer silica. For K on graphene it gave a binding 46% (0.46 eV) stronger, and a height just over 7% lower, than those on graphite, against marks of 25% and 7%. It met our marks on 6 bond lengths in graphene's holes (1.2% off on average; 4 are EXAFS fits of N-doped carbon powders) and on adatoms' sites and magnetism (5 of 6 right, but not Co's site).", "known_errors": "The search can miss a lower path or minimum. A second one, with other random starts and twice the effort, moved 5 of 58 random cases' barriers by over 0.1 eV: one down by 0.4 eV (53%), and four up by 8 to 14%. Another learned potential led DFT to a barrier over 0.1 eV lower in 2 of 27 (by 4 to 5%), and to such a deeper minimum in 1 of 28 (by 7% of its binding). Cells about twice as large moved 10 barriers by 0.05 eV on average (1.5% of their mean, but 45% of the smallest), and their binding energies by up to 7%, though the cases that depend most on the k-mesh weren't among them. In 4 cases VASP, on the same structures, differed by up to 0.02 eV in the barrier (at most 8%) and up to 0.13 eV in the binding energy (29% of that one).", "definitions": "A minimum counts if the guest has pulled none of the sheet's atoms from its place and lies within 3.1 Å of the defect's axis, or else only where no other was found. A landing is the lowest such one that an atom dropped from that side relaxed into, which can lie within the sheet, or at which the proposed paths stopped at over 0.5 Å from the middle on that side, if the way from there has the same top. A barrier is the path's top over that landing, so it leaves out the energy to get away again afterwards. The binding energy is the free atom's and the empty sheet's, less that of the deepest minimum that counts, which needn't lie on the path. A height is over the sheet's middle plane, as that lies about the atom. The solid metal is bcc Na.", "empty_sheet": {"cell": "B48N48", "unstrained_lattice_constant_A": 2.499, "faces_are_alike": false, "widest_straight_channel_radius_to_the_nuclei_A": 1.58, "buckling_A": 2.12, "cell_moment_muB": {"r²SCAN+rVV10": 0.0, "HSE06+rVV10": 0.0, "rev-vdW-DF2": 0.0, "RPBE": 0.0}, "highest_filled_and_lowest_empty_level_from_the_upper_vacuum_eV": {"r²SCAN+rVV10": [-5.38, -2.06], "HSE06+rVV10": [-5.95, -1.81]}, "about": "The cell holds two opposed boundaries, 9.7 Å apart, and its sides were relaxed before the guest came. The second has the other element's like bonds, and the levels can be its."}, "free_atom_moment_muB": {"r²SCAN+rVV10": 1.0, "HSE06+rVV10": 1.0, "rev-vdW-DF2": 1.0, "RPBE": 1.0}, "energies": {"barrier_from_above_eV": {"r²SCAN+rVV10": 5.21, "HSE06+rVV10": 5.74, "rev-vdW-DF2": 5.35, "RPBE": 5.13}, "barrier_from_below_eV": {"r²SCAN+rVV10": 5.2, "HSE06+rVV10": 5.73, "rev-vdW-DF2": 5.32, "RPBE": 5.11}, "binding_energy_eV": {"r²SCAN+rVV10": 0.17, "HSE06+rVV10": 0.16, "rev-vdW-DF2": 0.19, "RPBE": -0.03}, "top_over_the_free_atom_eV": {"r²SCAN+rVV10": 5.03, "HSE06+rVV10": 5.58, "rev-vdW-DF2": 5.16, "RPBE": 5.16}, "deepest_minimum_over_the_solid_metal_eV": {"r²SCAN+rVV10": 0.96}, "top_over_the_solid_metal_eV": {"r²SCAN+rVV10": 6.17}, "deepest_minimum_over_an_adatom_on_the_perfect_sheet_eV": {"r²SCAN+rVV10": -0.03, "HSE06+rVV10": -0.03, "rev-vdW-DF2": -0.04, "RPBE": 0.01}, "top_over_an_adatom_on_the_perfect_sheet_eV": {"r²SCAN+rVV10": 5.17, "HSE06+rVV10": 5.71, "rev-vdW-DF2": 5.31, "RPBE": 5.14}}, "agreement": {"barrier_from_above": "The 4 functionals span 0.61 eV (12% of r²SCAN+rVV10's value), and agree on the sign.", "binding_energy": "The 4 functionals span 0.22 eV (129% of r²SCAN+rVV10's value), and differ in sign.", "top_over_the_free_atom": "The 4 functionals span 0.55 eV (11% of r²SCAN+rVV10's value), and agree on the sign."}, "rates": {"about": "log₁₀ of the passages a second of an atom at the upper landing, by Arrhenius's law with an assumed, and not calculated, attempt frequency of 10¹³ per second. It leaves out getting away on the far side, and the atom's leaving by easier ways.", "at_100_C": {"r²SCAN+rVV10": -57.4, "HSE06+rVV10": -64.5, "rev-vdW-DF2": -59.3, "RPBE": -56.3, "spread_in_decades": 8.2}, "at_400_C": {"r²SCAN+rVV10": -26.0, "HSE06+rVV10": -30.0, "rev-vdW-DF2": -27.1, "RPBE": -25.4, "spread_in_decades": 4.6}}, "landing_from_above": {"height_A": 3.41, "nearest_neighbours_A": {"N": [3.54, 3.55], "B": [3.84, 3.85, 3.85, 3.87]}, "guest_hirshfeld_moment_muB": 0.79, "guest_bader_charge_e": 0.14, "largest_move_of_a_sheet_atom_A": 0.02, "cell_moment_muB": {"r²SCAN+rVV10": 1.0, "HSE06+rVV10": 1.0, "rev-vdW-DF2": 1.0, "RPBE": 1.0}, "highest_filled_and_lowest_empty_level_from_the_upper_vacuum_eV": {"r²SCAN+rVV10": [-3.13, -2.11], "HSE06+rVV10": [-3.24, -1.95]}}, "landing_from_below": {"height_A": -2.91, "nearest_neighbours_A": {"N": [2.9, 2.9]}, "guest_hirshfeld_moment_muB": 0.78, "guest_bader_charge_e": 0.15, "largest_move_of_a_sheet_atom_A": 0.05, "cell_moment_muB": {"r²SCAN+rVV10": 1.0, "HSE06+rVV10": 1.0, "rev-vdW-DF2": 1.0, "RPBE": 1.0}, "highest_filled_and_lowest_empty_level_from_the_upper_vacuum_eV": {"r²SCAN+rVV10": [-2.57, -2.05], "HSE06+rVV10": [-2.7, -1.81]}}, "top_of_the_path": {"height_A": 0.01, "nearest_neighbours_A": {"N": [1.96, 1.98, 2.13, 2.17], "B": [2.12, 2.13, 2.2, 2.47, 2.47]}, "guest_hirshfeld_moment_muB": 0.04, "guest_bader_charge_e": 0.82, "sheet_bonds_opened": ["N–N from 1.43 to 3.54 Å"], "largest_move_of_a_sheet_atom_A": 1.72, "cell_moment_muB": {"r²SCAN+rVV10": 1.0, "HSE06+rVV10": 1.0, "rev-vdW-DF2": 1.0, "RPBE": 1.0}, "highest_filled_and_lowest_empty_level_from_the_upper_vacuum_eV": {"r²SCAN+rVV10": [-5.09, -4.65], "HSE06+rVV10": [-5.62, -4.35]}, "energy_of_bending_the_sheet_alone_eV": 5.97}, "path": {"about": "From above to below, in r²SCAN+rVV10. Energies count from the landing from above, and the images' include the smearing's entropy.", "steps": [{"minimum_eV": 0.0, "height_A": 3.41, "nearest_neighbours_A": {"N": [3.54, 3.55], "B": [3.84, 3.85, 3.85, 3.87]}}, {"hop": "climbed", "top_eV": 5.21, "images_height_A": [3.41, 2.57, 2.14, 2.05, 0.01, -2.11, -2.15, -2.41, -2.91], "images_eV": [0.0, 0.17, 0.5, 0.73, 5.21, 0.56, 0.24, 0.01, 0.0], "images_cell_moment_muB": [1.0, 1.0, 1.0, 1.0, 1.0, 1.0, 1.0, 1.0, 1.0]}, {"minimum_eV": 0.0, "height_A": -2.91, "nearest_neighbours_A": {"N": [2.9, 2.9]}}], "crosses_this_far_from_the_axis_A": 0.7, "higher_paths_tops_eV": [5.33]}, "structures": {"about": "Cartesian positions in Å, from r²SCAN+rVV10, of the guest and of 24 of the sheet's atoms about its way.", "cell": [[13.253, 0.0, 0.0], [0.0, 19.338, 0.0], [0.0, 0.0, 14.0]], "empty": ["N -3.33 2.40 -0.68", "B -2.83 1.11 -0.91", "N -1.46 0.71 -0.86", "N 0.97 1.36 -0.62", "B -0.44 1.68 -0.63", "B -0.01 4.13 -0.19", "N -0.94 3.06 -0.43", "B -2.35 3.40 -0.40", "N 1.41 3.86 -0.24", "B 1.88 2.52 -0.53", "B 3.79 -1.11 -0.91", "B -2.35 -3.40 -0.40", "N -0.94 -3.06 -0.43", "N 2.93 0.00 -1.04", "B -0.01 -4.13 -0.19", "N -1.46 -0.71 -0.86", "B -0.44 -1.68 -0.63", "N 0.97 -1.36 -0.62", "B 1.54 0.00 -0.78", "N 1.41 -3.86 -0.24", "B 1.88 -2.52 -0.53", "N -3.33 -2.40 -0.68", "B -2.83 -1.11 -0.91", "N -3.70 0.00 -1.04"], "landing_from_above": ["Na -1.74 0.01 2.59", "N -3.33 2.40 -0.69", "B -2.84 1.11 -0.92", "N -1.46 0.71 -0.87", "N 0.97 1.36 -0.62", "B -0.44 1.68 -0.63", "B -0.01 4.13 -0.18", "N -0.94 3.06 -0.43", "B -2.35 3.40 -0.40", "N 1.41 3.85 -0.24", "B 1.88 2.52 -0.52", "B 3.79 -1.11 -0.91", "B -2.35 -3.41 -0.41", "N -0.94 -3.06 -0.44", "N 2.93 0.00 -1.04", "B -0.01 -4.13 -0.19", "N -1.46 -0.71 -0.87", "B -0.44 -1.68 -0.64", "N 0.97 -1.36 -0.63", "B 1.54 0.00 -0.78", "N 1.41 -3.85 -0.24", "B 1.88 -2.52 -0.53", "N -3.33 -2.40 -0.69", "B -2.84 -1.11 -0.92", "N -3.70 0.00 -1.05"], "landing_from_below": ["Na -1.09 0.02 -3.70", "N -3.33 2.39 -0.66", "B -2.84 1.11 -0.92", "N -1.46 0.72 -0.91", "N 0.97 1.36 -0.61", "B -0.44 1.69 -0.63", "B -0.01 4.13 -0.17", "N -0.94 3.05 -0.41", "B -2.35 3.40 -0.38", "N 1.41 3.85 -0.22", "B 1.88 2.52 -0.51", "B 3.79 -1.11 -0.92", "B -2.35 -3.40 -0.41", "N -0.94 -3.06 -0.44", "N 2.93 0.00 -1.04", "B -0.01 -4.13 -0.20", "N -1.46 -0.72 -0.92", "B -0.44 -1.69 -0.65", "N 0.97 -1.36 -0.63", "B 1.54 0.00 -0.78", "N 1.41 -3.86 -0.26", "B 1.88 -2.52 -0.54", "N -3.33 -2.39 -0.69", "B -2.84 -1.11 -0.93", "N -3.70 0.00 -1.05"], "top_of_the_path": ["Na -0.68 -0.08 -0.62", "N -3.33 2.30 0.22", "B -2.80 0.98 0.08", "N -1.55 0.88 0.85", "N 0.90 1.32 -0.12", "B -0.46 1.76 0.43", "B 0.01 4.17 0.40", "N -0.94 3.11 0.43", "B -2.38 3.37 0.40", "N 1.40 3.84 0.28", "B 1.85 2.49 -0.02", "B 3.80 -1.08 -0.99", "B -2.38 -3.50 -1.08", "N -0.95 -3.27 -1.27", "N 2.91 0.02 -0.83", "B -0.01 -4.25 -0.87", "N -1.54 -1.03 -2.13", "B -0.56 -1.93 -1.66", "N 0.90 -1.41 -1.14", "B 1.51 -0.05 -0.72", "N 1.40 -3.92 -0.88", "B 1.85 -2.56 -1.05", "N -3.34 -2.42 -1.18", "B -2.77 -1.13 -1.44", "N -3.49 0.00 -0.72"]}, "run_times": ["relaxation with r²SCAN+rVV10 in our DFT code (2 atoms): 4 s on 8 vCPUs (AMD EPYC).", "starting structures, relaxed by the learned potential PET-MAD-S 1.6 (96 atoms): 104 s on 4 vCPUs (AMD EPYC).", "relaxation with r²SCAN+rVV10 in our DFT code (96 atoms): 42 s on 16 vCPUs (AMD EPYC).", "r²SCAN+rVV10 relaxations in our DFT code, with searches for lower electronic states, 10 runs (96 to 97 atoms): 32 to 294 s each on 16 vCPUs (AMD EPYC).", "a search for resting places and paths, by the learned potential PET-MAD-S 1.6 (97 atoms): 627 s on 8 vCPUs (Intel Xeon).", "r²SCAN+rVV10 climbing elastic band in our DFT code, with a search for lower electronic states at its top, 2 runs (97 atoms): 986 to 1,163 s each on 16 vCPUs (AMD EPYC).", "single points in our DFT code, with searches for lower electronic states, by r²SCAN+rVV10, rev-vdW-DF2, RPBE, 5 runs (1 to 97 atoms): 56 to 144 s each on 16 vCPUs (AMD EPYC).", "HSE06+rVV10 single point in our DFT code, started from r²SCAN+rVV10's, with searches for lower electronic states, 5 runs (1 to 97 atoms): 15 to 18 s each on one H200.", "single points in our DFT code, with searches for lower electronic states, by r²SCAN+rVV10 (96 atoms): 103 s on 16 vCPUs (AMD EPYC).", "r²SCAN+rVV10 relaxation of the solid metal in our DFT code (1 atoms): 18 s on 8 vCPUs (AMD EPYC)."]}